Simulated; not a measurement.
{"formula": "La5Al2As", "space_group": "I4/mcm", "property": "magnetic moments under pressure", "method": {"name": "r²SCAN, from cells of slightly less and more volume with the shape and atoms relaxed, at 0 K", "program": "dft", "known_error": "In our tests of r²SCAN on three strongly magnetic metals, the net moment's fall with pressure was within 12% of the measured one in two of them, but three times too small in YFe₂, and in 29 crystals whose d ln m/d ln V was 1 or more, another meta-GGA found no magnetic order in half, and typically differed by a factor of two in the rest."}, "caution": "The crystal's structure or ground state is in some doubt; see the notes after the results.", "structure": {"cell": {"a": 8.584, "c": 12.818}, "sites": [["La", "4c", 0, 0, 0], ["La", "16l", 0.172, 0.672, 0.1542], ["Al", "8h", 0.3809, 0.8809, 0], ["As", "4a", 0, 0, 0.25]], "relaxed_in": "r²SCAN", "starting_structure": "a guess, made by putting other elements into a known structure and scaling its cell"}, "values": {"log_moment_slope_with_log_volume": 4.84, "hydrostatic_bulk_modulus_GPa": 48.9}, "ground_state": {"method": "r²SCAN", "program": "dft", "energy_above_hull_meV_per_atom": 76, "magnetic_order": "ferromagnetic", "kind_of_order_is_decided_in_this_method": false}, "notes_on_the_results": {"notes": ["With 2% less and more volume (steps of 0.02 in ln V), and the shape and atoms relaxed, in the same magnetic order, the pressure changes by +1.02 and −0.94 GPa, which is a bulk modulus of 48.9 GPa. Each 1% of volume changes a by 0.30% and c by 0.40%.", "The integral of the spin density's size, which is 0.09 μB per atom, changes by −9.66% when squeezed and by +9.72% when stretched, so d ln m/d ln V is 4.84. The net moment changes by +0.016 and −0.025 μB per formula unit.", "The remaining notes are on the crystal's structure and ground state.", "The magnetic order is undecided, since the lowest states are too close to rank with confidence. DFT often gives a metal weak moments that the real one lacks, so this one's may not be real."]}, "run_times": {"this_property": ["r²SCAN relaxation in a fixed cell, 7 runs (16 atoms, 200 k-points, spin-polarised): from 62 s (1 step) to 2.6 min (5 steps) on 16 vCPUs (Intel Xeon), summing to 13 min."]}}